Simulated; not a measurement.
{"material": "amorphous Zn₀.₆Y₀.₄O₀.₇₃N₀.₃₁ on InGaSb₂", "family": "amorphous insulators on silicon, germanium and other cubic channels", "design": {"channel": "InGaSb2", "host": "Zn", "guest": "Y", "share": 0.4, "nitrogen": 0.3}, "what": "one periodic stack of amorphous Zn₀.₆Y₀.₄O₀.₇₃N₀.₃₁ and InGaSb₂(001), with two interfaces", "formula": "Ga24In24Y40Zn60N34O81Sb40", "method": "A stack is periodic, with two abrupt interfaces on InGaSb₂(001), and has no native oxide, interlayer, hydrogen or fixed charge. Both of the channel's faces end in Ga and In. The insulator has just enough extra anions to take the electrons of the faces' cut bonds. The channel is an unstrained, ordered cell of eight atoms, and not a random alloy. The insulator was melted and quenched between the faces by the learned potential PET-MAD, with every mass set to 25 u, under restraints that keep the channel whole, its back bonds free of anions, the anions apart and the film unpolarised. Then r²SCAN relaxed it for up to about eight steps at one k-point, with the channel's inner planes held, and lined up the two sides by the potentials at their atoms. The insulator's edges are medians over 6 cells of the glass alone, which PET-MAD quenched and r²SCAN relaxed. They are from PBE0 with 1/ε∞ of exact exchange, in one snapshot of PET-MAD's zero-point and 300 K vibrations. The channel's edges are HSE06's at r²SCAN's lattice, with the valence edge raised as spin–orbit coupling raises r²SCAN's. The code is our DFT code, but for the channel's lattice and spin–orbit shift and the glass's ε∞, which are VASP's.", "check_against_measurements": {"summary": "This method failed its check, against internal photoemission from one group on 12 channels and photoemission from seven groups on silicon. Between channels, a change in the insulator's conduction edge over the channel's valence edge was 0.68 eV off (root mean square), where 0.5 was allowed and predicting no change gives 0.70. A change of insulator was 0.69 eV off for electrons, against 0.64, and 0.87 for holes, against 0.92. Without silica, both were about twice as far off as predicting no change. Against internal photoemission, the conduction edges of insulators other than silica lay 0.5 eV too low on silicon, on average, and 0.5 eV too high on germanium. Barriers for holes were 0.7 eV too high on average, and Al₂O₃'s and HfO₂'s on silicon 0.9 to 2.3 eV too high. Nine of the alloy channels weren't compared, SiGe among them. The channel's gap, which the barrier for electrons subtracts, is unchecked, as are the density, the permittivity and the bonds.", "properties": {}}, "caveats": ["The potential feels no long-range field, and it sets where the ions near the interface end up, and so the interface's dipole. Melting eight pairs again in r²SCAN moved their mean barriers by up to 0.7 eV, and the standard errors leave that out.", "A stack has a gap if r²SCAN gives it over 0.3 eV at its one k-point. The others are averaged in, and the mean is unsound if they are the majority.", "By our own rule, a cell is partly crystallised if its cations' strongest Bragg peak is over half a perfect crystal's. Glassy ones have 0.15 to 0.4 of it, and some lie between.", "The hybrid's gaps of these glasses can miss those of real films by about 2 eV either way. Silica's is 9.9 eV against a measured 8.9 (Afanas'ev and Stesmans, 2000)."], "caution": "Some of these results are doubtful; see the notes after them.", "this_stack": {"electron_barrier_ev": 1.101, "hole_barrier_ev": 1.801, "r2scan_gap_at_one_k_point_ev": 0.983}, "mean_of_all_stacks": {"electron_barrier_ev": 1.271, "hole_barrier_ev": 1.633, "percent_with_a_gap": 90.0}, "partly_crystallised": false, "strongest_bragg_peak_of_the_cations": 0.111, "mean_atom_of_the_channel_faces": {"bonds_to_insulator_anions": 2.0, "bonds_to_insulator_cations": 0.125, "bonds_along_the_face": 0.0, "share_with_under_four_bonds": 0.125}, "largest_force_left_ev_angstrom": 0.14, "quench_ps": 14.4, "structure_from_learned_potential": {"lattice_angstrom": [[12.697, 0.0, 0.0], [0.0, 12.697, 0.0], [0.0, 0.0, 37.64]], "sites_fractional": [["Ga", 0.995, 0.0248, 0.4203], ["In", 0.205, 0.223, 0.4285], ["Ga", 0.0274, 0.5342, 0.4131], ["In", 0.2406, 0.7375, 0.417], ["Ga", 0.5498, 0.0279, 0.4278], ["In", 0.7496, 0.2419, 0.4222], ["Ga", 0.5305, 0.5252, 0.4224], ["In", 0.8061, 0.8186, 0.4261], ["Sb", 0.1194, 0.3726, 0.3781], ["Sb", 0.3891, 0.1338, 0.3891], ["Sb", 0.1168, 0.886, 0.3808], ["Sb", 0.3953, 0.6272, 0.3788], ["Sb", 0.6228, 0.3801, 0.3826], ["Sb", 0.8861, 0.1392, 0.3746], ["Sb", 0.6271, 0.8781, 0.3827], ["Sb", 0.8836, 0.6491, 0.3813], ["Ga", 0.0051, 0.2573, 0.3348], ["In", 0.2612, 0.0085, 0.3406], ["Ga", 0.0064, 0.7582, 0.3371], ["In", 0.2542, 0.5012, 0.3378], ["Ga", 0.4966, 0.2503, 0.34], ["In", 0.7521, 0.0028, 0.3375], ["Ga", 0.5081, 0.7565, 0.3376], ["In", 0.7556, 0.5073, 0.3389], ["Sb", 0.1164, 0.125, 0.2952], ["Sb", 0.3836, 0.375, 0.2952], ["Sb", 0.1164, 0.625, 0.2952], ["Sb", 0.3836, 0.875, 0.2952], ["Sb", 0.6164, 0.125, 0.2952], ["Sb", 0.8836, 0.375, 0.2952], ["Sb", 0.6164, 0.625, 0.2952], ["Sb", 0.8836, 0.875, 0.2952], ["Ga", 0.0, 0.0, 0.253], ["In", 0.25, 0.25, 0.253], ["Ga", 0.0, 0.5, 0.253], ["In", 0.25, 0.75, 0.253], ["Ga", 0.5, 0.0, 0.253], ["In", 0.75, 0.25, 0.253], ["Ga", 0.5, 0.5, 0.253], ["In", 0.75, 0.75, 0.253], ["Sb", 0.1164, 0.375, 0.2108], ["Sb", 0.3836, 0.125, 0.2108], ["Sb", 0.1164, 0.875, 0.2108], ["Sb", 0.3836, 0.625, 0.2108], ["Sb", 0.6164, 0.375, 0.2108], ["Sb", 0.8836, 0.125, 0.2108], ["Sb", 0.6164, 0.875, 0.2108], ["Sb", 0.8836, 0.625, 0.2108], ["Ga", 0.0, 0.25, 0.1687], ["In", 0.25, 0.0, 0.1687], ["Ga", 0.0, 0.75, 0.1687], ["In", 0.25, 0.5, 0.1687], ["Ga", 0.5, 0.25, 0.1687], ["In", 0.75, 0.0, 0.1687], ["Ga", 0.5, 0.75, 0.1687], ["In", 0.75, 0.5, 0.1687], ["Sb", 0.1164, 0.125, 0.1265], ["Sb", 0.3836, 0.375, 0.1265], ["Sb", 0.1164, 0.625, 0.1265], ["Sb", 0.3836, 0.875, 0.1265], ["Sb", 0.6164, 0.125, 0.1265], ["Sb", 0.8836, 0.375, 0.1265], ["Sb", 0.6164, 0.625, 0.1265], ["Sb", 0.8836, 0.875, 0.1265], ["Ga", 0.9912, 0.0026, 0.0826], ["In", 0.2535, 0.2469, 0.0834], ["Ga", 0.0054, 0.4939, 0.0853], ["In", 0.2575, 0.7418, 0.0814], ["Ga", 0.5024, 0.9969, 0.0847], ["In", 0.7527, 0.2498, 0.0801], ["Ga", 0.4978, 0.499, 0.0833], ["In", 0.7453, 0.7595, 0.0852], ["Sb", 0.13, 0.3819, 0.0406], ["Sb", 0.3784, 0.1088, 0.0415], ["Sb", 0.1065, 0.8667, 0.0423], ["Sb", 0.3976, 0.6225, 0.036], ["Sb", 0.6077, 0.3747, 0.0393], ["Sb", 0.8855, 0.1246, 0.0328], ["Sb", 0.6423, 0.9079, 0.0424], ["Sb", 0.8739, 0.6177, 0.0477], ["Ga", 0.0334, 0.2433, 0.9983], ["In", 0.2062, 0.0202, 0.0007], ["Ga", 0.0175, 0.7023, 0.0079], ["In", 0.3045, 0.4464, 0.9957], ["Ga", 0.4944, 0.2299, 0.9987], ["In", 0.7267, 0.0415, 0.9797], ["Ga", 0.5359, 0.7762, 0.0043], ["In", 0.7075, 0.5491, 0.0045], ["Zn", 0.1065, 0.1585, 0.9009], ["Y", 0.0241, 0.72, 0.6834], ["O", 0.2157, 0.679, 0.6843], ["N", 0.5517, 0.4178, 0.6289], ["N", 0.5377, 0.4871, 0.824], ["Y", 0.2317, 0.4248, 0.794], ["N", 0.8231, 0.2659, 0.4748], ["N", 0.0825, 0.116, 0.4491], ["Y", 0.7824, 0.9704, 0.8904], ["Zn", 0.7509, 0.0813, 0.5717], ["O", 0.2381, 0.4754, 0.9439], ["Zn", 0.2102, 0.2378, 0.6093], ["Zn", 0.8212, 0.5249, 0.6915], ["Zn", 0.609, 0.6091, 0.8119], ["Y", 0.6174, 0.2812, 0.5841], ["Y", 0.1035, 0.7518, 0.853], ["Zn", 0.5669, 0.5171, 0.8722], ["Zn", 0.3435, 0.0873, 0.8802], ["Y", 0.1738, 0.5045, 0.4783], ["Zn", 0.5876, 0.162, 0.7879], ["Y", 0.4057, 0.2134, 0.7389], ["O", 0.1061, 0.6364, 0.5111], ["O", 0.2389, 0.794, 0.559], ["Zn", 0.8733, 0.4075, 0.4742], ["Zn", 0.5332, 0.0529, 0.6027], ["N", 0.5239, 0.9579, 0.4736], ["O", 0.3946, 0.5893, 0.6387], ["O", 0.99, 0.3076, 0.6815], ["Zn", 0.9445, 0.5254, 0.6301], ["O", 0.1449, 0.4259, 0.5347], ["O", 0.435, 0.3659, 0.7092], ["Y", 0.9567, 0.1689, 0.7188], ["N", 0.6744, 0.0183, 0.611], ["Y", 0.3425, 0.8589, 0.9378], ["O", 0.2368, 0.1564, 0.568], ["O", 0.7892, 0.1964, 0.7274], ["Y", 0.4755, 0.4685, 0.7538], ["Y", 0.6826, 0.8742, 0.7983], ["N", 0.3848, 0.3081, 0.9735], ["O", 0.4125, 0.158, 0.6822], ["Zn", 0.6767, 0.2888, 0.5058], ["Y", 0.4549, 0.3143, 0.8392], ["O", 0.9639, 0.6592, 0.8313], ["O", 0.0577, 0.7197, 0.7518], ["Y", 0.9654, 0.8012, 0.5809], ["O", 0.0507, 0.5365, 0.6678], ["O", 0.5737, 0.8494, 0.7471], ["N", 0.2872, 0.0828, 0.7579], ["N", 0.2845, 0.7122, 0.8458], ["Zn", 0.2845, 0.0758, 0.6849], ["Y", 0.8029, 0.686, 0.8527], ["Zn", 0.6983, 0.4205, 0.6383], ["N", 0.8814, 0.5014, 0.7337], ["O", 0.6357, 0.0479, 0.8792], ["Zn", 0.9422, 0.9245, 0.4908], ["O", 0.963, 0.2693, 0.7662], ["N", 0.3913, 0.9458, 0.8862], ["O", 0.1742, 0.9757, 0.5235], ["Zn", 0.2179, 0.3043, 0.8677], ["O", 0.0579, 0.8928, 0.8218], ["O", 0.0538, 0.2307, 0.5251], ["O", 0.7338, 0.8363, 0.8558], ["Y", 0.6878, 0.8313, 0.7052], ["Zn", 0.0178, 0.4448, 0.71], ["Zn", 0.4726, 0.5003, 0.5986], ["O", 0.4515, 0.8566, 0.9773], ["O", 0.2017, 0.9479, 0.9508], ["Y", 0.0681, 0.0176, 0.6477], ["Y", 0.29, 0.5721, 0.8863], ["O", 0.0777, 0.3119, 0.8899], ["Zn", 0.1381, 0.2714, 0.6717], ["Zn", 0.686, 0.6214, 0.481], ["O", 0.8709, 0.249, 0.857], ["O", 0.3706, 0.1638, 0.8377], ["Zn", 0.6407, 0.8581, 0.4793], ["Y", 0.9322, 0.6568, 0.4958], ["O", 0.3994, 0.2989, 0.5337], ["Zn", 0.149, 0.0453, 0.7475], ["Zn", 0.1809, 0.0577, 0.4832], ["O", 0.8993, 0.0521, 0.6725], ["Zn", 0.761, 0.1608, 0.8336], ["Y", 0.1716, 0.8036, 0.5099], ["Y", 0.9156, 0.2685, 0.6228], ["O", 0.3489, 0.8332, 0.6186], ["Y", 0.9812, 0.5706, 0.778], ["Zn", 0.7972, 0.7005, 0.6422], ["N", 0.637, 0.2468, 0.8231], ["Zn", 0.6909, 0.5949, 0.7516], ["Zn", 0.752, 0.8083, 0.537], ["N", 0.8862, 0.9529, 0.4454], ["Y", 0.2231, 0.6534, 0.7409], ["Y", 0.9964, 0.3028, 0.8216], ["Zn", 0.0228, 0.5307, 0.8599], ["O", 0.7041, 0.6669, 0.5523], ["Zn", 0.4087, 0.8721, 0.4709], ["O", 0.8065, 0.5271, 0.5003], ["O", 0.0645, 0.9449, 0.593], ["Zn", 0.4394, 0.3702, 0.9309], ["O", 0.3851, 0.3294, 0.7823], ["O", 0.384, 0.9508, 0.7005], ["Y", 0.7619, 0.0794, 0.4906], ["O", 0.9271, 0.6353, 0.553], ["N", 0.0046, 0.9964, 0.7479], ["N", 0.6563, 0.7548, 0.6475], ["O", 0.1199, 0.4974, 0.7464], ["Zn", 0.5542, 0.0327, 0.5249], ["Y", 0.4803, 0.4451, 0.5116], ["Zn", 0.3433, 0.8371, 0.8581], ["N", 0.5705, 0.6223, 0.7186], ["Y", 0.066, 0.447, 0.9313], ["N", 0.9952, 0.0629, 0.8959], ["O", 0.3043, 0.4204, 0.8525], ["Zn", 0.0437, 0.8587, 0.7726], ["O", 0.6522, 0.407, 0.5442], ["Zn", 0.9817, 0.0015, 0.848], ["Y", 0.8064, 0.3503, 0.7563], ["Y", 0.7931, 0.5164, 0.5581], ["N", 0.8342, 0.0266, 0.8282], ["O", 0.7453, 0.2861, 0.6218], ["O", 0.4377, 0.0222, 0.5623], ["Zn", 0.6949, 0.0785, 0.7326], ["O", 0.9225, 0.4623, 0.894], ["O", 0.9483, 0.6971, 0.6287], ["O", 0.6637, 0.1102, 0.4418], ["O", 0.9927, 0.8157, 0.5187], ["N", 0.6561, 0.1572, 0.5355], ["Zn", 0.9077, 0.931, 0.7126], ["N", 0.5412, 0.0991, 0.7471], ["O", 0.191, 0.5969, 0.6032], ["O", 0.7802, 0.1169, 0.9306], ["Zn", 0.5104, 0.0393, 0.6953], ["O", 0.4787, 0.2002, 0.6068], ["N", 0.1179, 0.5966, 0.8926], ["Y", 0.4243, 0.3085, 0.6547], ["Zn", 0.4051, 0.6456, 0.4753], ["N", 0.5122, 0.4983, 0.9187], ["Y", 0.2679, 0.9547, 0.5825], ["Zn", 0.7382, 0.7635, 0.9493], ["O", 0.0637, 0.4626, 0.8162], ["Y", 0.5602, 0.6071, 0.6611], ["Zn", 0.0782, 0.9587, 0.9214], ["O", 0.1664, 0.2593, 0.8182], ["Zn", 0.8258, 0.5548, 0.9199], ["O", 0.1447, 0.6079, 0.4301], ["O", 0.6545, 0.438, 0.7586], ["O", 0.3412, 0.512, 0.4864], ["N", 0.7888, 0.5373, 0.6443], ["Zn", 0.5408, 0.6096, 0.9482], ["O", 0.8831, 0.1433, 0.5841], ["N", 0.4419, 0.5799, 0.557], ["N", 0.9451, 0.4259, 0.587], ["O", 0.7771, 0.9465, 0.7493], ["O", 0.9213, 0.0602, 0.5133], ["Zn", 0.5214, 0.9727, 0.8604], ["Zn", 0.2659, 0.1575, 0.8013], ["Y", 0.2269, 0.2773, 0.5193], ["Zn", 0.6547, 0.4306, 0.9278], ["Zn", 0.3916, 0.1741, 0.5645], ["Zn", 0.1961, 0.6393, 0.952], ["N", 0.3469, 0.7788, 0.758], ["O", 0.1018, 0.8671, 0.6745], ["O", 0.3179, 0.6913, 0.9305], ["Y", 0.0811, 0.5552, 0.5634], ["N", 0.2469, 0.341, 0.6441], ["O", 0.6555, 0.9958, 0.6878], ["Y", 0.224, 0.5264, 0.653], ["O", 0.0517, 0.8252, 0.9004], ["O", 0.8641, 0.7955, 0.6951], ["Zn", 0.4377, 0.2206, 0.4836], ["Zn", 0.2702, 0.2249, 0.9552], ["O", 0.9833, 0.5035, 0.4606], ["O", 0.7282, 0.3204, 0.9047], ["N", 0.717, 0.6898, 0.7942], ["Y", 0.2797, 0.847, 0.6701], ["Zn", 0.8912, 0.0139, 0.7828], ["N", 0.3317, 0.5527, 0.773], ["O", 0.5263, 0.9294, 0.8127], ["O", 0.2537, 0.1865, 0.9051], ["O", 0.8466, 0.7041, 0.9158], ["Zn", 0.7595, 0.0465, 0.6525], ["Zn", 0.4777, 0.724, 0.7401], ["Y", 0.0299, 0.0885, 0.5604], ["O", 0.9838, 0.3111, 0.9584], ["Zn", 0.8032, 0.4004, 0.8636], ["N", 0.6313, 0.6866, 0.9767], ["Zn", 0.9734, 0.1874, 0.4817], ["O", 0.0668, 0.1771, 0.6159], ["O", 0.8115, 0.8505, 0.5817], ["O", 0.1476, 0.1642, 0.9785], ["Zn", 0.0053, 0.7006, 0.9245], ["O", 0.5901, 0.1555, 0.9702], ["Zn", 0.569, 0.6398, 0.5557], ["O", 0.1328, 0.1293, 0.694], ["O", 0.7616, 0.484, 0.958], ["O", 0.3052, 0.1558, 0.4802], ["N", 0.3106, 0.7671, 0.4692], ["O", 0.5474, 0.3142, 0.4774], ["N", 0.5475, 0.5768, 0.468], ["Zn", 0.6621, 0.397, 0.8109], ["Y", 0.6209, 0.1854, 0.9123], ["O", 0.6939, 0.943, 0.5207], ["Y", 0.4255, 0.9414, 0.7633], ["N", 0.7582, 0.7566, 0.4798], ["O", 0.1911, 0.3392, 0.4668], ["Y", 0.3325, 0.6869, 0.5912], ["Zn", 0.0144, 0.3437, 0.5529], ["Zn", 0.6856, 0.8681, 0.6161], ["O", 0.7492, 0.9095, 0.9449], ["O", 0.483, 0.2739, 0.8951], ["O", 0.7219, 0.5449, 0.8757], ["Y", 0.8911, 0.2371, 0.9143], ["O", 0.2414, 0.0082, 0.6394], ["O", 0.8287, 0.4157, 0.8112], ["N", 0.0555, 0.6305, 0.9681], ["Zn", 0.3458, 0.6818, 0.8009]]}, "structure_after_r2scan": {"lattice_angstrom": [[12.697, 0.0, 0.0], [0.0, 12.697, 0.0], [0.0, 0.0, 37.64]], "sites_fractional": [["Ga", 0.9891, 0.0151, 0.4217], ["In", 0.1971, 0.208, 0.4301], ["Ga", 0.0195, 0.5247, 0.4104], ["In", 0.2355, 0.7263, 0.4177], ["Ga", 0.5373, 0.0216, 0.4284], ["In", 0.7417, 0.2316, 0.4224], ["Ga", 0.5232, 0.521, 0.423], ["In", 0.7951, 0.813, 0.4261], ["Sb", 0.1153, 0.362, 0.3783], ["Sb", 0.3841, 0.1321, 0.3896], ["Sb", 0.1142, 0.8795, 0.3822], ["Sb", 0.392, 0.6241, 0.3782], ["Sb", 0.6194, 0.3761, 0.3837], ["Sb", 0.8848, 0.1347, 0.3756], ["Sb", 0.6194, 0.8765, 0.3826], ["Sb", 0.8814, 0.6487, 0.38], ["Ga", 0.0009, 0.253, 0.3343], ["In", 0.2579, 0.0045, 0.3411], ["Ga", 0.0058, 0.7572, 0.3365], ["In", 0.2493, 0.4949, 0.3384], ["Ga", 0.4945, 0.2492, 0.34], ["In", 0.7494, 0.9999, 0.3379], ["Ga", 0.5056, 0.754, 0.3372], ["In", 0.7522, 0.5042, 0.3394], ["Sb", 0.1164, 0.125, 0.2952], ["Sb", 0.3836, 0.375, 0.2952], ["Sb", 0.1164, 0.625, 0.2952], ["Sb", 0.3836, 0.875, 0.2952], ["Sb", 0.6164, 0.125, 0.2952], ["Sb", 0.8836, 0.375, 0.2952], ["Sb", 0.6164, 0.625, 0.2952], ["Sb", 0.8836, 0.875, 0.2952], ["Ga", 0.0, 0.0, 0.253], ["In", 0.25, 0.25, 0.253], ["Ga", 0.0, 0.5, 0.253], ["In", 0.25, 0.75, 0.253], ["Ga", 0.5, 0.0, 0.253], ["In", 0.75, 0.25, 0.253], ["Ga", 0.5, 0.5, 0.253], ["In", 0.75, 0.75, 0.253], ["Sb", 0.1164, 0.375, 0.2108], ["Sb", 0.3836, 0.125, 0.2108], ["Sb", 0.1164, 0.875, 0.2108], ["Sb", 0.3836, 0.625, 0.2108], ["Sb", 0.6164, 0.375, 0.2108], ["Sb", 0.8836, 0.125, 0.2108], ["Sb", 0.6164, 0.875, 0.2108], ["Sb", 0.8836, 0.625, 0.2108], ["Ga", 0.0, 0.25, 0.1687], ["In", 0.25, 0.0, 0.1687], ["Ga", 0.0, 0.75, 0.1687], ["In", 0.25, 0.5, 0.1687], ["Ga", 0.5, 0.25, 0.1687], ["In", 0.75, 0.0, 0.1687], ["Ga", 0.5, 0.75, 0.1687], ["In", 0.75, 0.5, 0.1687], ["Sb", 0.1164, 0.125, 0.1265], ["Sb", 0.3836, 0.375, 0.1265], ["Sb", 0.1164, 0.625, 0.1265], ["Sb", 0.3836, 0.875, 0.1265], ["Sb", 0.6164, 0.125, 0.1265], ["Sb", 0.8836, 0.375, 0.1265], ["Sb", 0.6164, 0.625, 0.1265], ["Sb", 0.8836, 0.875, 0.1265], ["Ga", 0.9896, 0.0025, 0.0828], ["In", 0.2511, 0.248, 0.0829], ["Ga", 0.0033, 0.4955, 0.0852], ["In", 0.2571, 0.7413, 0.0819], ["Ga", 0.5013, 0.9971, 0.0849], ["In", 0.7542, 0.2476, 0.0803], ["Ga", 0.4983, 0.4972, 0.0834], ["In", 0.7444, 0.7611, 0.0851], ["Sb", 0.1213, 0.3787, 0.0403], ["Sb", 0.3749, 0.1053, 0.0421], ["Sb", 0.1031, 0.8625, 0.044], ["Sb", 0.392, 0.6168, 0.0365], ["Sb", 0.6058, 0.3687, 0.0401], ["Sb", 0.8781, 0.1168, 0.033], ["Sb", 0.6324, 0.9015, 0.0412], ["Sb", 0.8701, 0.6166, 0.0478], ["Ga", 0.0262, 0.2335, 0.9992], ["In", 0.2049, 0.0106, 0.002], ["Ga", 0.0151, 0.701, 0.0085], ["In", 0.2936, 0.4427, 0.9956], ["Ga", 0.4893, 0.2267, 0.9994], ["In", 0.7138, 0.0317, 0.9791], ["Ga", 0.5281, 0.7626, 0.0042], ["In", 0.7086, 0.5384, 0.0052], ["Zn", 0.0995, 0.1469, 0.9038], ["Y", 0.0133, 0.7132, 0.6817], ["O", 0.2012, 0.6751, 0.684], ["N", 0.5365, 0.4173, 0.6292], ["N", 0.5279, 0.4613, 0.8256], ["Y", 0.2141, 0.4135, 0.7925], ["N", 0.8142, 0.2552, 0.4754], ["N", 0.0779, 0.0997, 0.4528], ["Y", 0.7607, 0.9504, 0.8915], ["Zn", 0.7325, 0.0753, 0.5718], ["O", 0.2298, 0.4622, 0.943], ["Zn", 0.1962, 0.2312, 0.6108], ["Zn", 0.8072, 0.5227, 0.6904], ["Zn", 0.6054, 0.5776, 0.8112], ["Y", 0.6036, 0.2779, 0.5835], ["Y", 0.0869, 0.7409, 0.8537], ["Zn", 0.5554, 0.4964, 0.8735], ["Zn", 0.322, 0.0702, 0.8821], ["Y", 0.1619, 0.4906, 0.4749], ["Zn", 0.5635, 0.1093, 0.7953], ["Y", 0.4017, 0.2012, 0.7386], ["O", 0.0878, 0.6219, 0.5039], ["O", 0.1526, 0.7276, 0.564], ["Zn", 0.8635, 0.3975, 0.4724], ["Zn", 0.524, 0.0457, 0.6032], ["N", 0.5102, 0.9501, 0.4739], ["O", 0.3783, 0.5921, 0.6399], ["O", 0.9729, 0.3009, 0.6827], ["Zn", 0.9385, 0.5213, 0.6281], ["O", 0.1333, 0.4225, 0.5331], ["O", 0.4256, 0.3531, 0.7089], ["Y", 0.9425, 0.1586, 0.7196], ["N", 0.6641, 0.0075, 0.6116], ["Y", 0.3315, 0.8427, 0.9371], ["O", 0.2266, 0.1502, 0.5693], ["O", 0.7759, 0.1837, 0.7281], ["Y", 0.4637, 0.4541, 0.7536], ["Y", 0.6729, 0.8576, 0.7978], ["N", 0.377, 0.3046, 0.9763], ["O", 0.4043, 0.1454, 0.6817], ["Zn", 0.6672, 0.2821, 0.5059], ["Y", 0.4364, 0.3013, 0.8391], ["O", 0.9477, 0.6495, 0.8318], ["O", 0.0495, 0.7159, 0.7547], ["Y", 0.9671, 0.7933, 0.5788], ["O", 0.0358, 0.53, 0.6686], ["O", 0.5667, 0.8331, 0.7486], ["N", 0.2783, 0.069, 0.7558], ["N", 0.2647, 0.6949, 0.8444], ["Zn", 0.2742, 0.0667, 0.686], ["Y", 0.786, 0.6712, 0.8531], ["Zn", 0.6848, 0.4211, 0.6368], ["N", 0.8568, 0.4999, 0.7346], ["O", 0.6121, 0.0236, 0.8848], ["Zn", 0.932, 0.9188, 0.4897], ["O", 0.9482, 0.2636, 0.7652], ["N", 0.3716, 0.9286, 0.884], ["O", 0.1954, 0.9474, 0.5243], ["Zn", 0.2111, 0.276, 0.8623], ["O", 0.0467, 0.8861, 0.8244], ["O", 0.0422, 0.224, 0.5271], ["O", 0.7099, 0.8193, 0.8565], ["Y", 0.6799, 0.819, 0.7052], ["Zn", 0.9991, 0.4386, 0.7103], ["Zn", 0.4563, 0.4972, 0.5985], ["O", 0.4471, 0.8384, 0.9747], ["O", 0.1949, 0.9352, 0.953], ["Y", 0.0544, 0.0129, 0.6482], ["Y", 0.2743, 0.5569, 0.8844], ["O", 0.0756, 0.2955, 0.8866], ["Zn", 0.1204, 0.2623, 0.673], ["Zn", 0.6746, 0.6154, 0.4838], ["O", 0.8603, 0.2285, 0.8574], ["O", 0.3216, 0.1652, 0.8425], ["Zn", 0.6292, 0.851, 0.4792], ["Y", 0.9188, 0.6468, 0.4925], ["O", 0.3878, 0.2937, 0.5347], ["Zn", 0.1372, 0.0357, 0.7461], ["Zn", 0.1788, 0.04, 0.4864], ["O", 0.8884, 0.0385, 0.6736], ["Zn", 0.7481, 0.1436, 0.834], ["Y", 0.1571, 0.781, 0.5107], ["Y", 0.8991, 0.2704, 0.6234], ["O", 0.3133, 0.8262, 0.611], ["Y", 0.9679, 0.569, 0.7772], ["Zn", 0.7874, 0.692, 0.639], ["N", 0.6114, 0.2132, 0.8278], ["Zn", 0.69, 0.5749, 0.7506], ["Zn", 0.7461, 0.8001, 0.5358], ["N", 0.8725, 0.9501, 0.4451], ["Y", 0.2119, 0.6505, 0.7411], ["Y", 0.9796, 0.2938, 0.821], ["Zn", 0.0081, 0.5204, 0.8591], ["O", 0.6845, 0.6571, 0.5469], ["Zn", 0.396, 0.8618, 0.4722], ["O", 0.7974, 0.5165, 0.4989], ["O", 0.0566, 0.9462, 0.5919], ["Zn", 0.4247, 0.3608, 0.9315], ["O", 0.3703, 0.3135, 0.7822], ["O", 0.3748, 0.9343, 0.6981], ["Y", 0.7513, 0.0719, 0.4906], ["O", 0.915, 0.6296, 0.5501], ["N", 0.9924, 0.9885, 0.7492], ["N", 0.6466, 0.7461, 0.6476], ["O", 0.103, 0.4954, 0.7449], ["Zn", 0.5418, 0.0249, 0.5243], ["Y", 0.4693, 0.4365, 0.5112], ["Zn", 0.3213, 0.8209, 0.8564], ["N", 0.5626, 0.6054, 0.7194], ["Y", 0.0611, 0.4229, 0.9273], ["N", 0.9862, 0.0524, 0.8996], ["O", 0.2864, 0.4079, 0.8507], ["Zn", 0.0352, 0.8551, 0.7747], ["O", 0.6399, 0.4017, 0.5432], ["Zn", 0.968, 0.994, 0.8515], ["Y", 0.7912, 0.339, 0.7552], ["Y", 0.7839, 0.5112, 0.5567], ["N", 0.8209, 0.0075, 0.8305], ["O", 0.7292, 0.2846, 0.6215], ["O", 0.4273, 0.0166, 0.5631], ["Zn", 0.6809, 0.0676, 0.7341], ["O", 0.9127, 0.4422, 0.893], ["O", 0.9425, 0.6912, 0.6269], ["O", 0.6531, 0.1016, 0.4419], ["O", 0.9847, 0.808, 0.5155], ["N", 0.6422, 0.1507, 0.5355], ["Zn", 0.8967, 0.921, 0.7139], ["N", 0.5297, 0.0848, 0.7464], ["O", 0.1834, 0.553, 0.6047], ["O", 0.764, 0.1018, 0.93], ["Zn", 0.5019, 0.0275, 0.6939], ["O", 0.4692, 0.1933, 0.607], ["N", 0.1019, 0.5829, 0.8936], ["Y", 0.4132, 0.2975, 0.6548], ["Zn", 0.395, 0.6337, 0.4757], ["N", 0.5077, 0.4848, 0.9211], ["Y", 0.2523, 0.9652, 0.5822], ["Zn", 0.7335, 0.7486, 0.9506], ["O", 0.0461, 0.4552, 0.8146], ["Y", 0.5441, 0.6011, 0.6615], ["Zn", 0.0707, 0.9462, 0.9233], ["O", 0.1458, 0.2513, 0.8117], ["Zn", 0.8191, 0.5379, 0.9191], ["O", 0.1409, 0.5934, 0.4265], ["O", 0.6371, 0.4159, 0.7607], ["O", 0.3295, 0.4979, 0.4846], ["N", 0.783, 0.5317, 0.6425], ["Zn", 0.5403, 0.5977, 0.949], ["O", 0.8626, 0.1392, 0.587], ["N", 0.4218, 0.5749, 0.557], ["N", 0.9303, 0.4209, 0.5865], ["O", 0.7674, 0.9319, 0.751], ["O", 0.9099, 0.0521, 0.5144], ["Zn", 0.5028, 0.9572, 0.86], ["Zn", 0.2471, 0.1465, 0.7981], ["Y", 0.2146, 0.2715, 0.5203], ["Zn", 0.6477, 0.4162, 0.9302], ["Zn", 0.3833, 0.1682, 0.5643], ["Zn", 0.1849, 0.6255, 0.9496], ["N", 0.3416, 0.7657, 0.7603], ["O", 0.0907, 0.8613, 0.6729], ["O", 0.307, 0.6771, 0.928], ["Y", 0.076, 0.5604, 0.5606], ["N", 0.2354, 0.3275, 0.6476], ["O", 0.647, 0.9829, 0.6887], ["Y", 0.2102, 0.5117, 0.6566], ["O", 0.0459, 0.812, 0.9026], ["O", 0.8562, 0.785, 0.6959], ["Zn", 0.4278, 0.2102, 0.4845], ["Zn", 0.2655, 0.2158, 0.9589], ["O", 0.9701, 0.4932, 0.4567], ["O", 0.7171, 0.3065, 0.9051], ["N", 0.7075, 0.6688, 0.7952], ["Y", 0.265, 0.8401, 0.6662], ["Zn", 0.8788, 0.0003, 0.7847], ["N", 0.3183, 0.5386, 0.7712], ["O", 0.5274, 0.9522, 0.8101], ["O", 0.2449, 0.1681, 0.9112], ["O", 0.8373, 0.6889, 0.916], ["Zn", 0.7499, 0.0329, 0.6528], ["Zn", 0.4713, 0.7068, 0.7419], ["Y", 0.0044, 0.0899, 0.5631], ["O", 0.9816, 0.2905, 0.9568], ["Zn", 0.7882, 0.3834, 0.864], ["N", 0.6283, 0.6732, 0.979], ["Zn", 0.9664, 0.1779, 0.4828], ["O", 0.0505, 0.175, 0.6174], ["O", 0.8055, 0.8345, 0.581], ["O", 0.1445, 0.1556, 0.9839], ["Zn", 0.9952, 0.6846, 0.9254], ["O", 0.5805, 0.1513, 0.9698], ["Zn", 0.5498, 0.635, 0.5554], ["O", 0.1178, 0.1192, 0.695], ["O", 0.7585, 0.4703, 0.9588], ["O", 0.2952, 0.1469, 0.4823], ["N", 0.3007, 0.7534, 0.4713], ["O", 0.5358, 0.3047, 0.4779], ["N", 0.5372, 0.568, 0.4692], ["Zn", 0.6433, 0.3586, 0.8113], ["Y", 0.6049, 0.1743, 0.9104], ["O", 0.6818, 0.9354, 0.5207], ["Y", 0.4148, 0.9284, 0.76], ["N", 0.7483, 0.7507, 0.4796], ["O", 0.1734, 0.3233, 0.4675], ["Y", 0.3025, 0.6686, 0.5918], ["Zn", 0.0067, 0.3453, 0.5526], ["Zn", 0.6786, 0.8571, 0.6147], ["O", 0.7444, 0.8948, 0.9473], ["O", 0.4657, 0.2641, 0.8954], ["O", 0.7115, 0.5288, 0.8765], ["Y", 0.8791, 0.217, 0.9143], ["O", 0.2297, 0.0061, 0.6398], ["O", 0.807, 0.3869, 0.8118], ["N", 0.0505, 0.6242, 0.9702], ["Zn", 0.3371, 0.6629, 0.801]]}, "definitions": "The barrier for holes is the channel's valence edge less the insulator's, and that for electrons is the insulator's conduction edge less the channel's. By our own rule, the glass's valence edge passes over one filled level for every 20 anions, which in oxides usually puts it 0.2 to 0.7 eV under the highest, and with nitrogen can put it further. Its conduction edge passes over up to as many empty levels that are spread over fewer than ten atoms.", "notes_on_the_results": {"caveats": ["The channel has next to no gap in this calculation, and any that the real one has would lower the barrier for electrons."]}, "run_times": ["r²SCAN and HSE06 on the channel's crystal in our DFT code (8 atoms): 296 s on 16 vCPUs (Intel Xeon).", "melt, quench and vibrations of the glass with PET-MAD, 6 runs (123 atoms): 1,977 to 2,168 s each on 4 vCPUs (AMD EPYC).", "r²SCAN relaxation of the glass in our DFT code, 6 runs (123 atoms): 264 to 747 s each on 16 vCPUs (AMD EPYC, Intel Xeon).", "levels of the glass in our DFT code, once with HSE06 and twice with dielectric-dependent PBE0, 6 runs (123 atoms): 520 to 1,004 s each on 16 vCPUs (AMD EPYC, Intel Xeon).", "melt and quench of the insulator on the channel with PET-MAD, 10 runs (303 atoms): 586 to 1,377 s each on 16 vCPUs (AMD EPYC, Intel Xeon).", "r²SCAN relaxation of the stack in our DFT code, 10 runs (303 atoms): 472 to 1,339 s each on 16 vCPUs (AMD EPYC, Intel Xeon)."]}